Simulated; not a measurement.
{"formula": "Cu2HgGeTe2Se2", "space_group": "C2", "property": "point defect", "of": {"defect": "Ge vacancy"}, "method": {"name": "r²SCAN+rVV10 supercell at one k-point, searched from several starting structures in PBEsol, corrected for its size, and set against HSE06's band edges", "program": "VASP 6.6.1, with our DFT code for the band edges and the permittivity, and pydefect 0.10.1 for the correction", "known_error": "This sort of defect wasn't checked systematically, but donors' levels deeper than 0.1 eV were 0.4 eV from measured ones on average, and anion vacancies' 0.6 eV; formation energies were 0.5 eV off for Schottky and Frenkel pairs, nearly all in halides, and a like calculation of neutral oxygen vacancies was 0.8 eV off; those tests had no host whose gap r²SCAN closes."}, "notes": ["The remaining notes are on the crystal's structure and ground state.", "r²SCAN+rVV10 puts Cu's and Ag's filled d levels too high, so such a compound's gap is typically 0.6 to 1.1 eV too narrow, and can close."], "caution": "Some of these results are doubtful; see the notes after them.", "values": {"host_band_gap_eV": 0.42, "stable_charges": [2, 0], "further_charges_may_be_stable": true, "transition_levels": [{"charges": "+2/0", "above_valence_band_eV": 0.01, "below_conduction_band_eV": 0.41}], "formation_energy_with_fermi_level_at_valence_band_top_eV": {"+2": 1.97, "0": 1.99, "-1": 2.99, "-2": 3.26, "-3": 3.83, "-4": 4.42}, "formation_energy_with_fermi_level_in_mid_gap_eV": 1.99, "growth_for_these_energies": {"favours_the_defect": "most", "chemical_potentials_from_elements_at_0_K_eV": {"Ge": -0.02}, "in_equilibrium_with": ["the phases into which the crystal would decompose, in its place", "solid GeTe from Alexandria", "solid HgTe from the Materials Project", "solid Hg₂GeTe₄ (structure by analogy)"]}, "opposite_growth": {"chemical_potentials_from_elements_at_0_K_eV": {"Ge": 0.0}, "in_equilibrium_with": ["the phases into which the crystal would decompose, in its place", "elemental Ge"], "adds_to_formation_energy_eV": 0.02}}, "structure": {"cell": {"a": 12.838, "b": 5.965, "c": 5.95, "beta": 116.75}, "sites": [["Cu", "4c", 0.2498, 0, 0.2773], ["Hg", "2a", 0, 0.5035, 0], ["Ge", "2b", 0, 0.0315, 0.5], ["Te", "4c", 0.1416, 0.7773, 0.8699], ["Se", "4c", 0.134, 0.2424, 0.3976]], "relaxed_in": "r²SCAN+rVV10", "starting_structure": "a calculated one from the Open Quantum Materials Database"}, "ground_state": {"method": "r²SCAN+rVV10", "program": "our DFT code", "energy_above_hull_meV_per_atom": 20, "magnetic_order": "none"}, "notes_on_the_results": {"notes": ["Charges from +2 to −4 were calculated, in a supercell of 48 atoms whose images lie 11.1 Å apart. There, at one mean-value k-point, away from Γ, VASP relaxed 33 defect structures with PBEsol, and then, with r²SCAN+rVV10, the best at each charge that the defect held. A relaxation stops, often at its first step in the second functional, once it is predicted to gain under 4 meV more in the first or 8 meV in the second, and that gain is counted. One that runs out of steps may have up to 50 meV left. The size correction (after Kumagai and Oba) uses a static permittivity of 16.2 to 19.0 by axis, from our DFT code's perturbation theory with r²SCAN. That functional gives this crystal next to no gap, so the permittivity is a rough one, from a coarse k-mesh that avoids the points of high symmetry.", "Aligned by the mean electrostatic potential, HSE06's valence-band top lies 0.41 eV below r²SCAN+rVV10's, and its conduction-band bottom 0.01 eV above r²SCAN+rVV10's, whose gap is 0.01 eV with the supercell's settings. Since its bands meet or nearly do, r²SCAN+rVV10's edges needn't be the same states as HSE06's, so whatever rests on them is rough. Spin–orbit coupling is left out, and may narrow that gap by up to a few tenths of an eV. Unless it is said below, a deep level stays put while those edges move, so its depth changes by that edge's shift.", "The level (+2/0) takes more than one electron at once, and there the charge +1 lies at most 0.01 eV higher (which is what a free hole adds to the charge of 0), so the size of any negative U isn't known. No negative state was found to be stable in the gap (though the crossing (0/−2) lies only 0.21 eV inside the conduction band).", "At a charge of 0, one Te atom nearby moves 2.4 Å, into the empty site, and then has 2 Se at 2.65 to 2.70 Å, 1 Te at 2.88 Å and 1 Hg at 3.21 Å. At a charge of +2, one Te atom nearby moves 2.2 Å, into the empty site, and then has 2 Se at 2.62 to 2.65 Å and 1 Te at 2.85 Å.", "At a charge of −2 it or the atoms near it can rearrange, but the best such structure that was found misses being stable by 0.42 eV where it comes nearest: one Te atom nearby moves 3.1 Å, into the empty site, and then has 2 Se at 2.74 to 2.81 Å, 1 Te at 2.89 Å and 1 Hg at 3.31 Å.", "These energies put the crystal 20 meV per atom above its competing phases of other formulas, which is within the functional's error, so it is taken as level with them, which narrows the chemical potentials' range or fixes them.", "At a charge of −2 or above, the vacancy's holes can bond the anions around it in many ways. So further starting structures brought those anions together, or moved one towards the empty site. The most promising new structures, if any, were also relaxed in r²SCAN+rVV10, and count where it finds them clearly lower. A still lower one isn't ruled out. That near the valence-band top, and at so high a charge, (+2/0) may not lie in the gap at all, given the error of the correction for the cell's size.", "At a charge of −1 and −3, where it isn't stable, the last carriers may be the band's own, which only so small a cell holds near the defect. The size correction reaches 2.2 eV, so the energy at a charge of −4 is less sure. The level (+2/0) lies inside r²SCAN's own valence band, and would leave the gap if it moved with that edge to HSE06's. At a charge of 0 and +2 it has in effect become Te on Ge's site beside a vacancy of Te. No barrier to that change was calculated, so a plain vacancy may persist, with other levels. Only the nearest neighbours are listed, so longer bonds may be left out."]}, "run_times": {"this_property": ["Our DFT code, r²SCAN single point (8 atoms, 48 k-points): 11 s on 4 vCPUs (AMD EPYC).", "Our DFT code, r²SCAN single point (8 atoms, 432 k-points): 17 s on 16 vCPUs (AMD EPYC).", "Our DFT code, r²SCAN single point with band energies (8 atoms, 216 k-points, bands at 282 k-points): 35 s on 16 vCPUs (AMD EPYC).", "Our DFT code, r²SCAN single point with band energies, 3 runs (8 atoms): from 13 s (5×5×5 k-mesh, bands at 4 k-points) to 29 s (216 k-points, bands at 15 k-points) on 4 vCPUs (AMD EPYC), summing to 69 s.", "Our DFT code, HSE06 single point with band energies, 2 runs (8 atoms, 75 k-points): 2.3 min (bands at 2 k-points) and 2.4 min (bands at 5 k-points) on 16 vCPUs (AMD EPYC).", "Our DFT code, HSE06 single point (8 atoms, 75 k-points): 1.8 min on 16 vCPUs (AMD EPYC).", "Our DFT code, r²SCAN DFPT permittivity and Born charges with their ground state (8 atoms, 42 k-points): 3.1 min on 16 vCPUs (AMD EPYC).", "Our DFT code, r²SCAN DFPT Γ-point phonons with their ground state (8 atoms, 42 k-points): 14 min on 16 vCPUs (AMD EPYC).", "pydefect, finite-size charge corrections, 31 runs: 2 to 6 s each on 4 vCPUs (Intel Xeon), summing to 2.0 min.", "Its runs, timed or not, include those on the perfect crystal, and any on an element, but not those behind its hull of competing phases."]}}